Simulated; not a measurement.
{"formula": "SrTiGeO5", "space_group": "C2/c", "property": "relaxed structure and formation energy", "method": {"name": "r²SCAN", "program": "dft", "known_error": "On oxides and halides in our tests, it missed measured formation enthalpies by 0.07 eV per atom and volumes by 1% on average. Its competing phases and elements may have used any of our builds. Put on one zero, their energies agreed within 0.13 meV per atom in nine of ten, but about one magnetic run in fifty ended in another state."}, "notes": ["A learned potential took the relaxation's first steps, and DFT finished it. No distortion of lower symmetry was looked for, except any that an order of spins or orbitals brings, so the crystal may be unstable against one.", "The hull is built from a list of measured and predicted phases of these elements, in the same method. Most of those were relaxed by a learned potential and then loosely by DFT, which in a few left the potential's cell as it was.", "In our tests the cohesive energies of 22 transition metals missed by 0.4 eV per atom on average, and a compound carries its elements' errors in proportion.", "A label such as O1 counts that element's sites, in the structure's order.", "In a wide-gap oxide of Ti, V, Nb, Ta, Mo or W, the gap in r²SCAN is typically 0 to 15% below the measured edge of absorption, by our tests."], "structure": {"cell": {"a": 6.797, "b": 9.082, "c": 7.203, "beta": 113.32}, "sites": [["Sr", "4e", 0, 0.329, 0.25], ["Ti", "4a", 0, 0, 0], ["Ge", "4e", 0, 0.6863, 0.25], ["O", "4e", 0, 0.0583, 0.25], ["O", "8f", 0.0982, 0.2051, 0.6036], ["O", "8f", 0.1943, 0.433, 0.9165]], "relaxed_in": "r²SCAN", "before_relaxation": {"source": "a guess, made by putting other elements into a known structure and scaling its cell", "space_group": "C2/c", "cell": {"a": 6.852, "b": 9.136, "c": 7.343, "beta": 113.84}, "sites": [["Sr", "4e", 0, 0.3274, 0.25], ["Ti", "4a", 0, 0, 0], ["Ge", "4e", 0, 0.6833, 0.25], ["O", "4e", 0, 0.0675, 0.25], ["O", "8f", 0.1075, 0.2071, 0.608], ["O", "8f", 0.1901, 0.4407, 0.9211]]}}, "values": {"formation_energy_eV_per_atom": -2.858, "energy_above_hull_meV_per_atom": 0, "cohesive_energy_eV_per_atom": 5.93, "band_gap_eV": 3.25, "gap_is_direct": false, "least_direct_gap_eV": 3.37, "density_g_per_cm3": 4.69, "volume_Å3_per_atom": 12.76, "magnetic_order": "none", "dimensions_of_bonding": 3, "is_polar": false, "nearest_neighbours_Å": {"Ge–O": 1.76, "Ti–O": 1.88, "Sr–O": 2.46}, "neighbours": {"Sr": "9 O (7 at 2.46 to 2.62 and 2 at 3.30 Å) and 1 Ge at 3.25 Å [2 more O at 3.66 Å]", "Ti": "6 O (2 at 1.88, 2 at 2.01 and 2 at 2.02 Å) [TiO₆ octahedron]", "Ge": "4 O at 1.76 Å [GeO₄ tetrahedron, angles 104 to 113°]", "O1": "2 Ti at 1.88 Å (147° apart) and 1 Sr at 2.46 Å", "O2": "1 Ge at 1.76 Å, 1 Ti at 2.02 Å (Ge–O–Ti 126°) and 2 Sr at 2.53 and 2.62 Å", "O3": "1 Ge at 1.76 Å, 1 Ti at 2.01 Å (Ge–O–Ti 143°) and 2 Sr at 2.57 and 3.30 Å"}, "shortest_distances_of_other_pairs_Å": {"Ti–Ge": 3.37, "Sr–Ti": 3.49, "Ti–Ti": 3.6}, "lowest_mixture_of_other_formulas": [{"formula": "SrTiO3", "space_group": "I4/mcm", "share_of_atoms": 0.625, "formation_energy_eV_per_atom": -3.454, "structure_is_from": "the Materials Project"}, {"formula": "GeO2", "space_group": "P4_2/mnm", "share_of_atoms": 0.375, "formation_energy_eV_per_atom": -1.818, "structure_is_from": "the Materials Project"}], "energy_above_that_mixture_meV_per_atom": -17}, "measured": ["Measured on SrTiGeO5 (P21/c): volume 12.75 Å³/atom (diffraction)."], "notes_on_the_results": {"notes": ["Through its 9 O, Sr shares edges with 4 Sr, 4 Ti and 3 Ge, and corners with 2 Ti and 2 Ge. Through its 6 O, Ti shares edges with 4 Sr, and corners with 2 Sr, 2 Ti (Ti–O–Ti 147°) and 4 Ge. Through its 4 O, Ge shares edges with 3 Sr, and corners with 2 Sr and 4 Ti.", "The formation energy is relative to fcc Sr (ferromagnetic in r²SCAN, unlike the real metal; the moments lower that metal by about 8 meV per Sr atom), ω-Ti (lower in r²SCAN than its usual form), diamond Ge and O₂ molecules.", "Another structure of this formula, one from the Materials Project in space group P2_1/c, is level with the crystal, and has nearly the same volume.", "No moments survive from a start with parallel spins.", "The band gap is indirect, from a point near k = (0.37, 0, −0.29) to Γ. The least direct gap lies at a point near k = (0, 0.12, 0). Here k is in the reciprocal axes of the conventional cell."]}, "run_times": {"relaxation_and_ground_state": ["The learned potential PET-MAD, first guess at the structure, which DFT may not use (16 atoms): 13 s on 4 vCPUs (Intel Xeon).", "r²SCAN single point (16 atoms, 48 k-points, spin-polarised): 14 s on 4 vCPUs (AMD EPYC).", "r²SCAN single point (16 atoms, 192 k-points): 12 s on 16 vCPUs (AMD EPYC).", "r²SCAN relaxation (16 atoms, 48 k-points, 4 steps): 10 s on 16 vCPUs (AMD EPYC).", "r²SCAN single point with band energies (16 atoms, 48 k-points, bands at 117 k-points): 10 s on 16 vCPUs (AMD EPYC).", "r²SCAN single point with band energies, 2 runs (16 atoms, 48 k-points): 9 s (bands at 28 k-points) and 10 s (bands at 30 k-points) on 4 vCPUs (AMD EPYC).", "Together these used 12 vCPU-minutes."]}}